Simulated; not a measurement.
{"formula": "In4SbAs3", "space_group": "P-43m", "property": "barrier to an atom's migration", "of": {"atom": "In", "mechanism": "vacancy", "path": "the easiest"}, "method": {"name": "a search for hops in the learned potential PET-MAD, which gave no path to be calculated in r²SCAN+rVV10", "program": "UPET 0.3.1 and ASE 3.30", "known_error": "For vacancies in eight pure metals in our tests, plain r²SCAN missed measured barriers by 0.12 eV on average."}, "notes": ["Within one search, any second potential only recalculates the energies, with no atom moved, and its figures aren't given here.", "The values leave out spin–orbit coupling."], "caution": "The crystal's structure or ground state is in some doubt; see the notes after the results.", "values": {"barrier_eV": null}, "structure": {"cell": {"a": 6.195}, "sites": [["In", "4e", 0.2582, 0.2582, 0.2582], ["Sb", "1a", 0, 0, 0], ["As", "3c", 0, 0.5, 0.5]], "relaxed_in": "r²SCAN+rVV10", "starting_structure": "an ordered model of a disordered alloy, made by putting other elements into a structure from the Materials Project or the Crystallography Open Database and relaxing it with the learned potential PET-OMat"}, "ground_state": {"method": "r²SCAN+rVV10", "program": "dft", "energy_above_hull_meV_per_atom": 18, "magnetic_order": "none"}, "notes_on_the_results": {"notes": ["No barrier is given, since in the learned potential PET-MAD an atom of Sb leaves its own site and fills the vacancy, which is then no longer one of In.", "The search ran in the learned potential PET-MAD, in a supercell of 64 atoms that repeats every 12.4 Å, with the crystal's lattice held. The vacancy and its saddles were then relaxed again in a cell of 256 atoms (21.5 Å), whose energies are given.", "The vacancy is on a single site (1 atom of Sb has moved 2.5 Å).", "Energies are counted from the vacancy's lowest form. The lowest hops are one of 4.52 Å along ⟨110⟩, with its saddle at 1.40 eV; one of 4.24 Å along ⟨110⟩, at 1.69 eV; one of 4.38 Å along ⟨110⟩, at 1.73 eV. Of 4 candidate hops, 3 were followed to a saddle.", "As the potential relaxes them, without DFT, the hops that it followed to a saddle cross the crystal in all three directions at 1.69 eV, which fails a check and may be far off. That figure doesn't count as a value. Every barrier, place, length and energy here, but the perfect crystal's, comes from structures that the learned potential relaxed and DFT didn't.", "The remaining notes are on the crystal's structure and ground state.", "The ground state's bands, in r²SCAN+rVV10, touch or overlap only slightly, and that functional can close a real gap."]}, "run_times": {"this_property": ["The learned potential PET-MAD, relaxations and nudged elastic bands for a vacancy's hops (63 atoms, at least 3 paths, minima and saddles relaxed again with 255 atoms): 2.9 min on 16 vCPUs (Intel Xeon)."]}}